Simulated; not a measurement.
{"formula": "Ba4SrInGa5", "space_group": "P-6m2", "property": "plasma frequency and Fermi velocity", "method": {"name": "r²SCAN", "program": "The DFT code and BoltzTraP2 26.3.1", "known_error": "In our tests on 28 metals, its plasma frequencies missed the measured ones by 13% in the median and were mostly too high, most of all in the magnets Fe and FeSn, at 1.7 and 2.6 times the measured."}, "notes": ["BoltzTraP2 interpolated the bands from 364 irreducible k-points. The sums over the Fermi surface are at 300 K, without spin–orbit coupling. The plasma frequency is Drude's, unscreened. All electrons are taken to have one mean free path λ, which isn't calculated. Correlations that make electrons heavier are left out."], "structure": {"cell": {"a": 6.094, "c": 10.704}, "sites": [["Ba", "2g", 0, 0, 0.332], ["Ba", "2h", "1/3", "2/3", 0.2], ["Sr", "1e", "2/3", "1/3", 0], ["In", "1a", 0, 0, 0], ["Ga", "2i", "2/3", "1/3", 0.3404], ["Ga", "3k", 0.4766, 0.5234, 0.5]], "relaxed_in": "r²SCAN", "starting_structure": "a calculated one from the Open Quantum Materials Database"}, "values": {"plasma_frequency_eV": 2.38, "rms_fermi_velocity_1e5_m_per_s": 3.74, "resistivity_times_mean_free_path_1e-16_ohm_m2": 36.2, "lowest_plasma_frequency_eV": 2.04, "highest_plasma_frequency_eV": 2.53, "resistivity_times_mean_free_path_along_best_axis_1e-16_ohm_m2": 30.8, "resistivity_times_mean_free_path_along_worst_axis_1e-16_ohm_m2": 56.2}, "ground_state": {"method": "r²SCAN", "program": "dft", "energy_above_hull_meV_per_atom": 18, "magnetic_order": "none"}, "notes_on_the_results": {"notes": ["The plasma frequency is 2.53 eV in the ab plane and 2.04 along c, with a root mean square of 2.38. On their own k-mesh, these sums have 0.48 states per eV and atom at the Fermi level.", "The resistivity times λ is 30.8 × 10⁻¹⁶ Ω m² in the ab plane and 56.2 along c, with a harmonic mean of 36.2."]}, "run_times": {"this_property": ["r²SCAN single point with band energies (11 atoms, 196 k-points, bands at 30 k-points): 26 s on 4 vCPUs (AMD EPYC).", "r²SCAN single point with band energies, 6 runs (11 atoms, 196 k-points): from 15 s (bands at 64 k-points) to 38 s (bands at 320 k-points) on 16 vCPUs (AMD EPYC), summing to 2.6 min.", "BoltzTraP2, band interpolation and Boltzmann transport, 4 runs (11 atoms): from 3 s (4 bands, 30 irreducible k-points) to 6 s (6 bands, 364 irreducible k-points) on 4 vCPUs (AMD EPYC), summing to 17 s.", "Together these used 44 vCPU-minutes."]}}